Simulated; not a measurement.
{"material": "amorphous Ca₀.₆Sc₀.₄O₁.₂ on GaN", "family": "amorphous insulators on GaN and silicon carbide", "design": {"channel": "GaN", "host": "Ca", "guest": "Sc", "share": 0.4, "nitrogen": 0}, "what": "one periodic stack of amorphous Ca₀.₆Sc₀.₄O₁.₂ and GaN(0001), with two interfaces", "formula": "Ca30Ga120Sc20H18N120O69", "method": "Quenched from the melt with the learned potential PET-MAD, and partly relaxed in r²SCAN with the channel's inner planes held. The barriers use this stack's line-up, HSE06 edges for the channel, and dielectric-dependent PBE0 edges for the vibrating glass. The channel is two mirrored halves, whose backs are capped with hydrogen and face each other across a gap.", "check_against_measurements": {"summary": "Barriers for holes were compared with 18 photoemission values from three groups, mostly of simple oxides on GaN. A change of insulator within one group's values was 0.63 eV off, against 1.03 eV for predicting no change, but among the metal oxides alone it was hardly better than predicting no change. Barriers for electrons failed the same check (1.6 eV off, no better than no change), and oxynitrides, the interface's own dipole and the other properties are unchecked.", "properties": {"barrier for holes": {"bar": "missed, with an error in a change of 0.63 eV, where 0.5 was allowed and predicting no change gives 1.03", "least_change_taken_as_resolved": "0.65 eV"}}, "failed": {"barrier for electrons": "an error in a change of 1.63 eV, against a bar of 0.50 and 1.60 for predicting no change"}}, "known_limit": "Against 12 measured cases on GaN and SiC, ten of this method's conduction edges were within about 0.8 eV, as often high as low. MgO's was about 3 eV too low, and that of an oxide of Al and Ti 1.5 eV too high. So a change in the barrier for electrons between insulators was no better than predicting none.", "caveats": ["By our own rule, a cell is partly crystallised if its cations' strongest Bragg peak is over half a perfect crystal's. Glassy ones have 0.15 to 0.4 of it, and some lie between.", "The hybrid's gaps of these glasses can miss those of real films by about 2 eV either way. Silica's is 9.9 eV against a measured 8.9 (Afanas'ev and Stesmans, 2000), and MgO's barriers on GaN are 2.3 eV for holes and 0.1 for electrons, against a measured 1.2 and 2.8 (Supardan and colleagues, 2019)."], "quench_ps": 13.8, "partly_crystallised": false, "strongest_bragg_peak_of_the_cations": 0.207, "barriers_ev": {"electrons": 1.623, "holes": 0.739}, "r2scan_gap_at_one_k_point_ev": 1.877, "largest_force_left_ev_angstrom": 0.389, "structure_from_learned_potential": {"lattice_angstrom": [[9.567, 5.524, 0.0], [-9.567, 5.524, 0.0], [0.0, 0.0, 51.344]], "sites_fractional": [["Ga", 0.9995, 0.5016, 0.5479], ["Ga", 0.1659, 0.8342, 0.5458], ["Ga", 0.0047, 0.0027, 0.5469], ["Ga", 0.1648, 0.3324, 0.5484], ["Ga", 0.3334, 0.6669, 0.5464], ["Ga", 0.3348, 0.1663, 0.5485], ["Ga", 0.4998, 0.499, 0.5469], ["Ga", 0.6622, 0.8303, 0.5461], ["Ga", 0.5004, 0.9982, 0.5482], ["Ga", 0.6723, 0.3327, 0.5494], ["Ga", 0.831, 0.6684, 0.5481], ["Ga", 0.8321, 0.1636, 0.5375], ["N", 0.1657, 0.6658, 0.5342], ["N", 0.3348, 0.0012, 0.5343], ["N", 0.1703, 0.1706, 0.5344], ["N", 0.3316, 0.498, 0.5345], ["N", 0.498, 0.8333, 0.5335], ["N", 0.504, 0.3322, 0.5357], ["N", 0.665, 0.6647, 0.5337], ["N", 0.8337, 0.9966, 0.5336], ["N", 0.6655, 0.1662, 0.5338], ["N", 0.8334, 0.5007, 0.535], ["N", 0.9978, 0.8328, 0.5339], ["N", 0.9996, 0.3339, 0.534], ["Ga", 0.1668, 0.6668, 0.4962], ["Ga", 0.3335, 0.0006, 0.4964], ["Ga", 0.1679, 0.1676, 0.4965], ["Ga", 0.3335, 0.4998, 0.4964], ["Ga", 0.4994, 0.8335, 0.496], ["Ga", 0.5004, 0.3329, 0.497], ["Ga", 0.6666, 0.6657, 0.4961], ["Ga", 0.8335, 0.9967, 0.4949], ["Ga", 0.6634, 0.1668, 0.4953], ["Ga", 0.833, 0.5002, 0.4969], ["Ga", 0.9993, 0.8325, 0.4962], ["Ga", 0.0031, 0.3364, 0.4953], ["N", 0.0, 0.5, 0.4834], ["N", 0.1667, 0.8333, 0.4834], ["N", 0.0, 0.0, 0.4834], ["N", 0.1667, 0.3333, 0.4834], ["N", 0.3333, 0.6667, 0.4834], ["N", 0.3333, 0.1667, 0.4834], ["N", 0.5, 0.5, 0.4834], ["N", 0.6667, 0.8333, 0.4834], ["N", 0.5, 0.0, 0.4834], ["N", 0.6667, 0.3333, 0.4834], ["N", 0.8333, 0.6667, 0.4834], ["N", 0.8333, 0.1667, 0.4834], ["Ga", 0.0, 0.5, 0.4453], ["Ga", 0.1667, 0.8333, 0.4453], ["Ga", 0.0, 0.0, 0.4453], ["Ga", 0.1667, 0.3333, 0.4453], ["Ga", 0.3333, 0.6667, 0.4453], ["Ga", 0.3333, 0.1667, 0.4453], ["Ga", 0.5, 0.5, 0.4453], ["Ga", 0.6667, 0.8333, 0.4453], ["Ga", 0.5, 0.0, 0.4453], ["Ga", 0.6667, 0.3333, 0.4453], ["Ga", 0.8333, 0.6667, 0.4453], ["Ga", 0.8333, 0.1667, 0.4453], ["N", 0.1667, 0.6667, 0.4328], ["N", 0.3333, 1.0, 0.4328], ["N", 0.1667, 0.1667, 0.4328], ["N", 0.3333, 0.5, 0.4328], ["N", 0.5, 0.8333, 0.4328], ["N", 0.5, 0.3333, 0.4328], ["N", 0.6667, 0.6667, 0.4328], ["N", 0.8333, 1.0, 0.4328], ["N", 0.6667, 0.1667, 0.4328], ["N", 0.8333, 0.5, 0.4328], ["N", 0.0, 0.8333, 0.4328], ["N", 1.0, 0.3333, 0.4328], ["Ga", 0.1667, 0.6667, 0.3947], ["Ga", 0.3333, 1.0, 0.3947], ["Ga", 0.1667, 0.1667, 0.3947], ["Ga", 0.3333, 0.5, 0.3947], ["Ga", 0.5, 0.8333, 0.3947], ["Ga", 0.5, 0.3333, 0.3947], ["Ga", 0.6667, 0.6667, 0.3947], ["Ga", 0.8333, 1.0, 0.3947], ["Ga", 0.6667, 0.1667, 0.3947], ["Ga", 0.8333, 0.5, 0.3947], ["Ga", 0.0, 0.8333, 0.3947], ["Ga", 1.0, 0.3333, 0.3947], ["N", 0.0, 0.5, 0.3822], ["N", 0.1667, 0.8333, 0.3822], ["N", 0.0, 0.0, 0.3822], ["N", 0.1667, 0.3333, 0.3822], ["N", 0.3333, 0.6667, 0.3822], ["N", 0.3333, 0.1667, 0.3822], ["N", 0.5, 0.5, 0.3822], ["N", 0.6667, 0.8333, 0.3822], ["N", 0.5, 0.0, 0.3822], ["N", 0.6667, 0.3333, 0.3822], ["N", 0.8333, 0.6667, 0.3822], ["N", 0.8333, 0.1667, 0.3822], ["Ga", 0.0, 0.5, 0.3441], ["Ga", 0.1667, 0.8333, 0.3441], ["Ga", 0.0, 0.0, 0.3441], ["Ga", 0.1667, 0.3333, 0.3441], ["Ga", 0.3333, 0.6667, 0.3441], ["Ga", 0.3333, 0.1667, 0.3441], ["Ga", 0.5, 0.5, 0.3441], ["Ga", 0.6667, 0.8333, 0.3441], ["Ga", 0.5, 0.0, 0.3441], ["Ga", 0.6667, 0.3333, 0.3441], ["Ga", 0.8333, 0.6667, 0.3441], ["Ga", 0.8333, 0.1667, 0.3441], ["N", 0.1667, 0.6667, 0.3317], ["N", 0.3333, 1.0, 0.3317], ["N", 0.1667, 0.1667, 0.3317], ["N", 0.3333, 0.5, 0.3317], ["N", 0.5, 0.8333, 0.3317], ["N", 0.5, 0.3333, 0.3317], ["N", 0.6667, 0.6667, 0.3317], ["N", 0.8333, 1.0, 0.3317], ["N", 0.6667, 0.1667, 0.3317], ["N", 0.8333, 0.5, 0.3317], ["N", 0.0, 0.8333, 0.3317], ["N", 1.0, 0.3333, 0.3317], ["H", 0.3333, 1.0, 0.3118], ["H", 0.1667, 0.1667, 0.3118], ["H", 0.3333, 0.5, 0.3118], ["H", 0.5, 0.8333, 0.3118], ["H", 0.6667, 0.6667, 0.3118], ["H", 0.6667, 0.1667, 0.3118], ["H", 0.8333, 0.5, 0.3118], ["H", 0.0, 0.8333, 0.3118], ["H", 1.0, 0.3333, 0.3118], ["Ga", 0.9996, 0.497, 0.0062], ["Ga", 0.1698, 0.8365, 0.9963], ["Ga", 0.0001, 0.0009, 0.999], ["Ga", 0.1652, 0.3326, 0.9998], ["Ga", 0.339, 0.6681, 0.0068], ["Ga", 0.329, 0.1637, 0.9975], ["Ga", 0.5078, 0.5, 0.9983], ["Ga", 0.6666, 0.8372, 0.9971], ["Ga", 0.4989, 0.008, 0.9994], ["Ga", 0.6676, 0.3302, 0.0101], ["Ga", 0.8323, 0.6728, 0.9947], ["Ga", 0.8314, 0.1658, 0.9979], ["N", 0.1676, 0.6661, 0.0116], ["N", 0.329, 0.9996, 0.0123], ["N", 0.1685, 0.1693, 0.0125], ["N", 0.3386, 0.5, 0.0123], ["N", 0.5, 0.84, 0.0125], ["N", 0.4991, 0.3305, 0.013], ["N", 0.6681, 0.6695, 0.0112], ["N", 0.8313, 0.0004, 0.012], ["N", 0.6691, 0.1645, 0.0146], ["N", 0.8347, 0.5039, 0.0116], ["N", 0.001, 0.8297, 0.0109], ["N", 0.9991, 0.3315, 0.0132], ["Ga", 0.1674, 0.6694, 0.0515], ["Ga", 0.3324, 0.0003, 0.0498], ["Ga", 0.1666, 0.1657, 0.0501], ["Ga", 0.3341, 0.4978, 0.051], ["Ga", 0.5033, 0.8368, 0.0509], ["Ga", 0.4958, 0.3323, 0.0513], ["Ga", 0.6676, 0.6679, 0.0492], ["Ga", 0.8334, 0.9995, 0.0496], ["Ga", 0.6673, 0.1631, 0.052], ["Ga", 0.8345, 0.5041, 0.0517], ["Ga", 0.0002, 0.8332, 0.049], ["Ga", 0.9994, 0.3303, 0.0512], ["N", 0.0, 0.5, 0.063], ["N", 0.1667, 0.8333, 0.063], ["N", 0.0, 0.0, 0.063], ["N", 0.1667, 0.3333, 0.063], ["N", 0.3333, 0.6667, 0.063], ["N", 0.3333, 0.1667, 0.063], ["N", 0.5, 0.5, 0.063], ["N", 0.6667, 0.8333, 0.063], ["N", 0.5, 0.0, 0.063], ["N", 0.6667, 0.3333, 0.063], ["N", 0.8333, 0.6667, 0.063], ["N", 0.8333, 0.1667, 0.063], ["Ga", 0.0, 0.5, 0.1012], ["Ga", 0.1667, 0.8333, 0.1012], ["Ga", 0.0, 0.0, 0.1012], ["Ga", 0.1667, 0.3333, 0.1012], ["Ga", 0.3333, 0.6667, 0.1012], ["Ga", 0.3333, 0.1667, 0.1012], ["Ga", 0.5, 0.5, 0.1012], ["Ga", 0.6667, 0.8333, 0.1012], ["Ga", 0.5, 0.0, 0.1012], ["Ga", 0.6667, 0.3333, 0.1012], ["Ga", 0.8333, 0.6667, 0.1012], ["Ga", 0.8333, 0.1667, 0.1012], ["N", 0.1667, 0.6667, 0.1136], ["N", 0.3333, 1.0, 0.1136], ["N", 0.1667, 0.1667, 0.1136], ["N", 0.3333, 0.5, 0.1136], ["N", 0.5, 0.8333, 0.1136], ["N", 0.5, 0.3333, 0.1136], ["N", 0.6667, 0.6667, 0.1136], ["N", 0.8333, 1.0, 0.1136], ["N", 0.6667, 0.1667, 0.1136], ["N", 0.8333, 0.5, 0.1136], ["N", 0.0, 0.8333, 0.1136], ["N", 1.0, 0.3333, 0.1136], ["Ga", 0.1667, 0.6667, 0.1518], ["Ga", 0.3333, 1.0, 0.1518], ["Ga", 0.1667, 0.1667, 0.1518], ["Ga", 0.3333, 0.5, 0.1518], ["Ga", 0.5, 0.8333, 0.1518], ["Ga", 0.5, 0.3333, 0.1518], ["Ga", 0.6667, 0.6667, 0.1518], ["Ga", 0.8333, 1.0, 0.1518], ["Ga", 0.6667, 0.1667, 0.1518], ["Ga", 0.8333, 0.5, 0.1518], ["Ga", 0.0, 0.8333, 0.1518], ["Ga", 1.0, 0.3333, 0.1518], ["N", 0.0, 0.5, 0.1642], ["N", 0.1667, 0.8333, 0.1642], ["N", 0.0, 0.0, 0.1642], ["N", 0.1667, 0.3333, 0.1642], ["N", 0.3333, 0.6667, 0.1642], ["N", 0.3333, 0.1667, 0.1642], ["N", 0.5, 0.5, 0.1642], ["N", 0.6667, 0.8333, 0.1642], ["N", 0.5, 0.0, 0.1642], ["N", 0.6667, 0.3333, 0.1642], ["N", 0.8333, 0.6667, 0.1642], ["N", 0.8333, 0.1667, 0.1642], ["Ga", 0.0, 0.5, 0.2023], ["Ga", 0.1667, 0.8333, 0.2023], ["Ga", 0.0, 0.0, 0.2023], ["Ga", 0.1667, 0.3333, 0.2023], ["Ga", 0.3333, 0.6667, 0.2023], ["Ga", 0.3333, 0.1667, 0.2023], ["Ga", 0.5, 0.5, 0.2023], ["Ga", 0.6667, 0.8333, 0.2023], ["Ga", 0.5, 0.0, 0.2023], ["Ga", 0.6667, 0.3333, 0.2023], ["Ga", 0.8333, 0.6667, 0.2023], ["Ga", 0.8333, 0.1667, 0.2023], ["N", 0.1667, 0.6667, 0.2148], ["N", 0.3333, 1.0, 0.2148], ["N", 0.1667, 0.1667, 0.2148], ["N", 0.3333, 0.5, 0.2148], ["N", 0.5, 0.8333, 0.2148], ["N", 0.5, 0.3333, 0.2148], ["N", 0.6667, 0.6667, 0.2148], ["N", 0.8333, 1.0, 0.2148], ["N", 0.6667, 0.1667, 0.2148], ["N", 0.8333, 0.5, 0.2148], ["N", 0.0, 0.8333, 0.2148], ["N", 1.0, 0.3333, 0.2148], ["H", 0.3333, 1.0, 0.2347], ["H", 0.1667, 0.1667, 0.2347], ["H", 0.3333, 0.5, 0.2347], ["H", 0.5, 0.8333, 0.2347], ["H", 0.6667, 0.6667, 0.2347], ["H", 0.6667, 0.1667, 0.2347], ["H", 0.8333, 0.5, 0.2347], ["H", 0.0, 0.8333, 0.2347], ["H", 1.0, 0.3333, 0.2347], ["O", 0.006, 0.8837, 0.702], ["Sc", 0.6316, 0.0181, 0.715], ["O", 0.1716, 0.6636, 0.6296], ["Ca", 0.9952, 0.6681, 0.6061], ["O", 0.2765, 0.6442, 0.8909], ["O", 0.8209, 0.3101, 0.7771], ["Sc", 0.1571, 0.9885, 0.6027], ["Ca", 0.6143, 0.6701, 0.9365], ["O", 0.4192, 0.1496, 0.686], ["Ca", 0.87, 0.2569, 0.6008], ["Sc", 0.3816, 0.2779, 0.665], ["O", 0.1955, 0.8301, 0.9612], ["Ca", 0.2735, 0.6599, 0.9335], ["Ca", 0.395, 0.1452, 0.7289], ["O", 0.5165, 0.0702, 0.9665], ["O", 0.2201, 0.9878, 0.9089], ["O", 0.5701, 0.287, 0.755], ["Ca", 0.6079, 0.109, 0.7727], ["Sc", 0.8561, 0.0033, 0.82], ["Ca", 0.3065, 0.323, 0.6071], ["O", 0.3303, 0.1617, 0.5847], ["O", 0.18, 0.2425, 0.915], ["Sc", 0.2465, 0.383, 0.7144], ["Ca", 0.9708, 0.6652, 0.7091], ["O", 0.7001, 0.2539, 0.8559], ["Ca", 0.3311, 0.7466, 0.718], ["O", 0.8159, 0.1135, 0.9043], ["O", 0.8812, 0.0929, 0.6274], ["O", 0.6517, 0.8206, 0.581], ["Sc", 0.5948, 0.0585, 0.835], ["O", 0.3282, 0.2997, 0.7388], ["Sc", 0.9434, 0.3292, 0.7052], ["O", 0.6195, 0.8031, 0.8956], ["Ca", 0.5094, 0.1574, 0.611], ["O", 0.4245, 0.4365, 0.6885], ["O", 0.6461, 0.9642, 0.8017], ["O", 0.1283, 0.4121, 0.6828], ["O", 0.3401, 0.5222, 0.627], ["O", 0.6143, 0.7534, 0.6345], ["O", 0.4931, 0.4974, 0.5835], ["O", 0.9439, 0.9505, 0.9087], ["O", 0.001, 0.8523, 0.6271], ["O", 0.1636, 0.3542, 0.965], ["O", 0.0054, 0.0071, 0.9646], ["Sc", 0.8493, 0.2297, 0.873], ["Sc", 0.0906, 0.5518, 0.6628], ["Ca", 0.9343, 0.0216, 0.7171], ["O", 0.7188, 0.5082, 0.8033], ["Sc", 0.8078, 0.9484, 0.884], ["O", 0.5188, 0.1849, 0.9185], ["Sc", 0.7724, 0.6562, 0.7784], ["O", 0.7899, 0.5835, 0.743], ["Ca", 0.3366, 0.8434, 0.6048], ["O", 0.0171, 0.3812, 0.6334], ["O", 0.9002, 0.4715, 0.679], ["O", 0.6277, 0.8325, 0.963], ["O", 0.3431, 0.1819, 0.962], ["O", 0.8254, 0.8542, 0.7912], ["O", 0.0172, 0.0141, 0.582], ["O", 0.9805, 0.4729, 0.733], ["Ca", 0.7841, 0.3662, 0.8175], ["Ca", 0.1267, 0.2279, 0.8399], ["O", 0.3803, 0.5306, 0.9267], ["O", 0.2895, 0.2284, 0.8659], ["Ca", 0.5088, 0.3355, 0.7914], ["O", 0.513, 0.006, 0.5831], ["O", 0.7597, 0.047, 0.851], ["O", 0.6924, 0.323, 0.5853], ["O", 0.1852, 0.7334, 0.6859], ["Ca", 0.0129, 0.8515, 0.9396], ["Sc", 0.6606, 0.845, 0.7738], ["Sc", 0.3563, 0.0136, 0.937], ["O", 0.4224, 0.8807, 0.9226], ["Sc", 0.0174, 0.2226, 0.653], ["O", 0.2968, 0.994, 0.6314], ["O", 0.9929, 0.1777, 0.8042], ["O", 0.8217, 0.6669, 0.5838], ["Sc", 0.7796, 0.3922, 0.7457], ["O", 0.5554, 0.1789, 0.8094], ["O", 0.8713, 0.1265, 0.6838], ["Ca", 0.3945, 0.9531, 0.6664], ["O", 0.0045, 0.4923, 0.5836], ["O", 0.7269, 0.9598, 0.741], ["Sc", 0.3123, 0.3491, 0.9447], ["O", 0.5315, 0.3458, 0.6385], ["O", 0.8244, 0.1868, 0.9636], ["Ca", 0.6701, 0.2882, 0.6712], ["O", 0.3348, 0.6651, 0.5828], ["Ca", 0.9788, 0.1529, 0.9389], ["Ca", 0.0131, 0.3064, 0.7681], ["Sc", 0.4455, 0.8208, 0.8872], ["O", 0.1459, 0.3401, 0.5839], ["O", 0.5138, 0.4675, 0.9637], ["Sc", 0.171, 0.5091, 0.6061], ["O", 0.6011, 0.1016, 0.6469], ["Ca", 0.4557, 0.1612, 0.8775], ["O", 0.184, 0.1873, 0.6506], ["O", 0.5899, 0.6383, 0.7704], ["Sc", 0.5018, 0.6665, 0.6016], ["O", 0.4648, 0.9714, 0.7367], ["O", 0.4532, 0.9633, 0.861], ["Ca", 0.5866, 0.3028, 0.9527], ["O", 0.7264, 0.2346, 0.7154], ["O", 0.0466, 0.3351, 0.8645], ["O", 0.043, 0.2508, 0.7284], ["O", 0.163, 0.838, 0.5818], ["O", 0.5232, 0.8635, 0.6882], ["O", 0.972, 0.0101, 0.8539], ["Ca", 0.451, 0.6239, 0.6646], ["Ca", 0.5298, 0.5093, 0.7332], ["Ca", 0.8337, 0.8801, 0.6074], ["O", 0.356, 0.5708, 0.7278], ["Ca", 0.1092, 0.9417, 0.6633], ["O", 0.8238, 0.6638, 0.9597], ["Ca", 0.6596, 0.4836, 0.6043], ["Ca", 0.6988, 0.9737, 0.6536], ["Sc", 0.1348, 0.08, 0.8906], ["Ca", 0.6456, 0.0171, 0.9385], ["Ca", 0.2585, 0.4343, 0.8879]]}, "structure_after_r2scan": {"lattice_angstrom": [[9.567, 5.524, 0.0], [-9.567, 5.524, 0.0], [0.0, 0.0, 51.344]], "sites_fractional": [["Ga", 0.9979, 0.5006, 0.5472], ["Ga", 0.1666, 0.8386, 0.5464], ["Ga", 0.0052, 0.0035, 0.5469], ["Ga", 0.1659, 0.3342, 0.5472], ["Ga", 0.3321, 0.6681, 0.5462], ["Ga", 0.3338, 0.1665, 0.5485], ["Ga", 0.5, 0.502, 0.5464], ["Ga", 0.6612, 0.8319, 0.5465], ["Ga", 0.5, 0.9995, 0.5476], ["Ga", 0.6715, 0.3361, 0.5491], ["Ga", 0.8306, 0.6698, 0.547], ["Ga", 0.8333, 0.1662, 0.5383], ["N", 0.1649, 0.6684, 0.5345], ["N", 0.3351, 0.003, 0.5342], ["N", 0.1701, 0.1707, 0.5342], ["N", 0.3326, 0.501, 0.534], ["N", 0.4976, 0.8342, 0.5334], ["N", 0.5027, 0.334, 0.5356], ["N", 0.6647, 0.6677, 0.5335], ["N", 0.8335, 0.9983, 0.534], ["N", 0.6664, 0.1687, 0.534], ["N", 0.8328, 0.502, 0.5345], ["N", 0.9987, 0.8346, 0.5338], ["N", 0.0003, 0.3352, 0.5334], ["Ga", 0.1667, 0.6675, 0.4964], ["Ga", 0.3333, 0.0007, 0.4965], ["Ga", 0.168, 0.1675, 0.4965], ["Ga", 0.3338, 0.5005, 0.4962], ["Ga", 0.4993, 0.8334, 0.496], ["Ga", 0.5001, 0.3331, 0.4971], ["Ga", 0.6665, 0.6663, 0.496], ["Ga", 0.8335, 0.997, 0.4954], ["Ga", 0.6636, 0.1671, 0.4955], ["Ga", 0.8329, 0.5003, 0.4967], ["Ga", 0.9998, 0.8329, 0.4962], ["Ga", 0.0028, 0.3362, 0.4952], ["N", 0.0, 0.5, 0.4834], ["N", 0.1667, 0.8333, 0.4834], ["N", 0.0, 0.0, 0.4834], ["N", 0.1667, 0.3333, 0.4834], ["N", 0.3333, 0.6667, 0.4834], ["N", 0.3333, 0.1667, 0.4834], ["N", 0.5, 0.5, 0.4834], ["N", 0.6667, 0.8333, 0.4834], ["N", 0.5, 0.0, 0.4834], ["N", 0.6667, 0.3333, 0.4834], ["N", 0.8333, 0.6667, 0.4834], ["N", 0.8333, 0.1667, 0.4834], ["Ga", 0.0, 0.5, 0.4453], ["Ga", 0.1667, 0.8333, 0.4453], ["Ga", 0.0, 0.0, 0.4453], ["Ga", 0.1667, 0.3333, 0.4453], ["Ga", 0.3333, 0.6667, 0.4453], ["Ga", 0.3333, 0.1667, 0.4453], ["Ga", 0.5, 0.5, 0.4453], ["Ga", 0.6667, 0.8333, 0.4453], ["Ga", 0.5, 0.0, 0.4453], ["Ga", 0.6667, 0.3333, 0.4453], ["Ga", 0.8333, 0.6667, 0.4453], ["Ga", 0.8333, 0.1667, 0.4453], ["N", 0.1667, 0.6667, 0.4328], ["N", 0.3333, 1.0, 0.4328], ["N", 0.1667, 0.1667, 0.4328], ["N", 0.3333, 0.5, 0.4328], ["N", 0.5, 0.8333, 0.4328], ["N", 0.5, 0.3333, 0.4328], ["N", 0.6667, 0.6667, 0.4328], ["N", 0.8333, 1.0, 0.4328], ["N", 0.6667, 0.1667, 0.4328], ["N", 0.8333, 0.5, 0.4328], ["N", 0.0, 0.8333, 0.4328], ["N", 1.0, 0.3333, 0.4328], ["Ga", 0.1667, 0.6667, 0.3947], ["Ga", 0.3333, 1.0, 0.3947], ["Ga", 0.1667, 0.1667, 0.3947], ["Ga", 0.3333, 0.5, 0.3947], ["Ga", 0.5, 0.8333, 0.3947], ["Ga", 0.5, 0.3333, 0.3947], ["Ga", 0.6667, 0.6667, 0.3947], ["Ga", 0.8333, 1.0, 0.3947], ["Ga", 0.6667, 0.1667, 0.3947], ["Ga", 0.8333, 0.5, 0.3947], ["Ga", 0.0, 0.8333, 0.3947], ["Ga", 1.0, 0.3333, 0.3947], ["N", 0.0, 0.5, 0.3822], ["N", 0.1667, 0.8333, 0.3822], ["N", 0.0, 0.0, 0.3822], ["N", 0.1667, 0.3333, 0.3822], ["N", 0.3333, 0.6667, 0.3822], ["N", 0.3333, 0.1667, 0.3822], ["N", 0.5, 0.5, 0.3822], ["N", 0.6667, 0.8333, 0.3822], ["N", 0.5, 0.0, 0.3822], ["N", 0.6667, 0.3333, 0.3822], ["N", 0.8333, 0.6667, 0.3822], ["N", 0.8333, 0.1667, 0.3822], ["Ga", 0.0, 0.5, 0.3441], ["Ga", 0.1667, 0.8333, 0.3441], ["Ga", 0.0, 0.0, 0.3441], ["Ga", 0.1667, 0.3333, 0.3441], ["Ga", 0.3333, 0.6667, 0.3441], ["Ga", 0.3333, 0.1667, 0.3441], ["Ga", 0.5, 0.5, 0.3441], ["Ga", 0.6667, 0.8333, 0.3441], ["Ga", 0.5, 0.0, 0.3441], ["Ga", 0.6667, 0.3333, 0.3441], ["Ga", 0.8333, 0.6667, 0.3441], ["Ga", 0.8333, 0.1667, 0.3441], ["N", 0.1667, 0.6667, 0.3317], ["N", 0.3333, 1.0, 0.3317], ["N", 0.1667, 0.1667, 0.3317], ["N", 0.3333, 0.5, 0.3317], ["N", 0.5, 0.8333, 0.3317], ["N", 0.5, 0.3333, 0.3317], ["N", 0.6667, 0.6667, 0.3317], ["N", 0.8333, 1.0, 0.3317], ["N", 0.6667, 0.1667, 0.3317], ["N", 0.8333, 0.5, 0.3317], ["N", 0.0, 0.8333, 0.3317], ["N", 1.0, 0.3333, 0.3317], ["H", 0.3333, 1.0, 0.3118], ["H", 0.1667, 0.1667, 0.3118], ["H", 0.3333, 0.5, 0.3118], ["H", 0.5, 0.8333, 0.3118], ["H", 0.6667, 0.6667, 0.3118], ["H", 0.6667, 0.1667, 0.3118], ["H", 0.8333, 0.5, 0.3118], ["H", 0.0, 0.8333, 0.3118], ["H", 1.0, 0.3333, 0.3118], ["Ga", 0.9993, 0.4971, 0.006], ["Ga", 0.1694, 0.8373, 0.9963], ["Ga", 0.9991, 0.0012, 0.9988], ["Ga", 0.1651, 0.3336, 0.9994], ["Ga", 0.3388, 0.6688, 0.0063], ["Ga", 0.328, 0.1637, 0.9976], ["Ga", 0.5073, 0.5001, 0.998], ["Ga", 0.6646, 0.8358, 0.9971], ["Ga", 0.4982, 0.0087, 0.9989], ["Ga", 0.6672, 0.3309, 0.0097], ["Ga", 0.8322, 0.6732, 0.9948], ["Ga", 0.8307, 0.1651, 0.9977], ["N", 0.1673, 0.6669, 0.0116], ["N", 0.3292, 0.0003, 0.0122], ["N", 0.1677, 0.1698, 0.0124], ["N", 0.3383, 0.5007, 0.0121], ["N", 0.4996, 0.8409, 0.0124], ["N", 0.4986, 0.3307, 0.0129], ["N", 0.6676, 0.6693, 0.0112], ["N", 0.8301, 0.9996, 0.0119], ["N", 0.6687, 0.1653, 0.0142], ["N", 0.8346, 0.5044, 0.0118], ["N", 0.0009, 0.8307, 0.0109], ["N", 0.9985, 0.3313, 0.013], ["Ga", 0.1674, 0.6696, 0.0512], ["Ga", 0.3324, 0.0004, 0.0497], ["Ga", 0.1665, 0.1658, 0.0499], ["Ga", 0.3341, 0.498, 0.0506], ["Ga", 0.5032, 0.8369, 0.0506], ["Ga", 0.4957, 0.3323, 0.051], ["Ga", 0.6675, 0.668, 0.0491], ["Ga", 0.8331, 0.9993, 0.0494], ["Ga", 0.6672, 0.1632, 0.0516], ["Ga", 0.8344, 0.5041, 0.0515], ["Ga", 0.0001, 0.8333, 0.0489], ["Ga", 0.9994, 0.3302, 0.0509], ["N", 0.0, 0.5, 0.063], ["N", 0.1667, 0.8333, 0.063], ["N", 0.0, 0.0, 0.063], ["N", 0.1667, 0.3333, 0.063], ["N", 0.3333, 0.6667, 0.063], ["N", 0.3333, 0.1667, 0.063], ["N", 0.5, 0.5, 0.063], ["N", 0.6667, 0.8333, 0.063], ["N", 0.5, 0.0, 0.063], ["N", 0.6667, 0.3333, 0.063], ["N", 0.8333, 0.6667, 0.063], ["N", 0.8333, 0.1667, 0.063], ["Ga", 0.0, 0.5, 0.1012], ["Ga", 0.1667, 0.8333, 0.1012], ["Ga", 0.0, 0.0, 0.1012], ["Ga", 0.1667, 0.3333, 0.1012], ["Ga", 0.3333, 0.6667, 0.1012], ["Ga", 0.3333, 0.1667, 0.1012], ["Ga", 0.5, 0.5, 0.1012], ["Ga", 0.6667, 0.8333, 0.1012], ["Ga", 0.5, 0.0, 0.1012], ["Ga", 0.6667, 0.3333, 0.1012], ["Ga", 0.8333, 0.6667, 0.1012], ["Ga", 0.8333, 0.1667, 0.1012], ["N", 0.1667, 0.6667, 0.1136], ["N", 0.3333, 1.0, 0.1136], ["N", 0.1667, 0.1667, 0.1136], ["N", 0.3333, 0.5, 0.1136], ["N", 0.5, 0.8333, 0.1136], ["N", 0.5, 0.3333, 0.1136], ["N", 0.6667, 0.6667, 0.1136], ["N", 0.8333, 1.0, 0.1136], ["N", 0.6667, 0.1667, 0.1136], ["N", 0.8333, 0.5, 0.1136], ["N", 0.0, 0.8333, 0.1136], ["N", 1.0, 0.3333, 0.1136], ["Ga", 0.1667, 0.6667, 0.1518], ["Ga", 0.3333, 1.0, 0.1518], ["Ga", 0.1667, 0.1667, 0.1518], ["Ga", 0.3333, 0.5, 0.1518], ["Ga", 0.5, 0.8333, 0.1518], ["Ga", 0.5, 0.3333, 0.1518], ["Ga", 0.6667, 0.6667, 0.1518], ["Ga", 0.8333, 1.0, 0.1518], ["Ga", 0.6667, 0.1667, 0.1518], ["Ga", 0.8333, 0.5, 0.1518], ["Ga", 0.0, 0.8333, 0.1518], ["Ga", 1.0, 0.3333, 0.1518], ["N", 0.0, 0.5, 0.1642], ["N", 0.1667, 0.8333, 0.1642], ["N", 0.0, 0.0, 0.1642], ["N", 0.1667, 0.3333, 0.1642], ["N", 0.3333, 0.6667, 0.1642], ["N", 0.3333, 0.1667, 0.1642], ["N", 0.5, 0.5, 0.1642], ["N", 0.6667, 0.8333, 0.1642], ["N", 0.5, 0.0, 0.1642], ["N", 0.6667, 0.3333, 0.1642], ["N", 0.8333, 0.6667, 0.1642], ["N", 0.8333, 0.1667, 0.1642], ["Ga", 0.0, 0.5, 0.2023], ["Ga", 0.1667, 0.8333, 0.2023], ["Ga", 0.0, 0.0, 0.2023], ["Ga", 0.1667, 0.3333, 0.2023], ["Ga", 0.3333, 0.6667, 0.2023], ["Ga", 0.3333, 0.1667, 0.2023], ["Ga", 0.5, 0.5, 0.2023], ["Ga", 0.6667, 0.8333, 0.2023], ["Ga", 0.5, 0.0, 0.2023], ["Ga", 0.6667, 0.3333, 0.2023], ["Ga", 0.8333, 0.6667, 0.2023], ["Ga", 0.8333, 0.1667, 0.2023], ["N", 0.1667, 0.6667, 0.2148], ["N", 0.3333, 1.0, 0.2148], ["N", 0.1667, 0.1667, 0.2148], ["N", 0.3333, 0.5, 0.2148], ["N", 0.5, 0.8333, 0.2148], ["N", 0.5, 0.3333, 0.2148], ["N", 0.6667, 0.6667, 0.2148], ["N", 0.8333, 1.0, 0.2148], ["N", 0.6667, 0.1667, 0.2148], ["N", 0.8333, 0.5, 0.2148], ["N", 0.0, 0.8333, 0.2148], ["N", 1.0, 0.3333, 0.2148], ["H", 0.3333, 1.0, 0.2347], ["H", 0.1667, 0.1667, 0.2347], ["H", 0.3333, 0.5, 0.2347], ["H", 0.5, 0.8333, 0.2347], ["H", 0.6667, 0.6667, 0.2347], ["H", 0.6667, 0.1667, 0.2347], ["H", 0.8333, 0.5, 0.2347], ["H", 0.0, 0.8333, 0.2347], ["H", 1.0, 0.3333, 0.2347], ["O", 0.0471, 0.8798, 0.7008], ["Sc", 0.6734, 0.0351, 0.7163], ["O", 0.1581, 0.6654, 0.629], ["Ca", 0.9961, 0.6726, 0.6027], ["O", 0.2789, 0.6432, 0.8902], ["O", 0.8151, 0.3026, 0.7772], ["Sc", 0.1527, 0.0083, 0.6065], ["Ca", 0.6142, 0.6662, 0.9361], ["O", 0.4766, 0.1426, 0.6828], ["Ca", 0.8316, 0.2271, 0.6076], ["Sc", 0.3654, 0.2001, 0.658], ["O", 0.1937, 0.8316, 0.9612], ["Ca", 0.2821, 0.6597, 0.9326], ["Ca", 0.4078, 0.1769, 0.721], ["O", 0.5155, 0.0687, 0.9658], ["O", 0.2096, 0.9788, 0.9091], ["O", 0.5813, 0.2814, 0.7489], ["Ca", 0.5953, 0.1073, 0.7724], ["Sc", 0.8522, 0.9927, 0.8218], ["Ca", 0.3146, 0.333, 0.6057], ["O", 0.3299, 0.1626, 0.5846], ["O", 0.176, 0.2405, 0.9152], ["Sc", 0.2719, 0.3775, 0.7132], ["Ca", 0.0088, 0.6601, 0.7124], ["O", 0.7014, 0.2559, 0.8533], ["Ca", 0.3896, 0.7498, 0.7131], ["O", 0.8132, 0.1192, 0.9039], ["O", 0.8898, 0.0808, 0.6267], ["O", 0.6468, 0.8246, 0.5816], ["Sc", 0.5943, 0.0624, 0.8337], ["O", 0.3698, 0.3416, 0.7438], ["Sc", 0.975, 0.3313, 0.7049], ["O", 0.6158, 0.8061, 0.8964], ["Ca", 0.5118, 0.1628, 0.6079], ["O", 0.366, 0.3136, 0.6885], ["O", 0.6563, 0.9777, 0.8007], ["O", 0.1505, 0.4017, 0.6812], ["O", 0.3304, 0.5262, 0.627], ["O", 0.6229, 0.7239, 0.6341], ["O", 0.4974, 0.5078, 0.5829], ["O", 0.9371, 0.9507, 0.9099], ["O", 0.0025, 0.8456, 0.6271], ["O", 0.1649, 0.3583, 0.9647], ["O", 0.0022, 0.0063, 0.9644], ["Sc", 0.8492, 0.2298, 0.8714], ["Sc", 0.1172, 0.5451, 0.6613], ["Ca", 0.9694, 0.0219, 0.7132], ["O", 0.6776, 0.4994, 0.7975], ["Sc", 0.8037, 0.9512, 0.8848], ["O", 0.5066, 0.1881, 0.9178], ["Sc", 0.7696, 0.6617, 0.7763], ["O", 0.8116, 0.5865, 0.7424], ["Ca", 0.3291, 0.8439, 0.6041], ["O", 0.0185, 0.3711, 0.6333], ["O", 0.934, 0.4806, 0.6795], ["O", 0.6187, 0.8234, 0.9631], ["O", 0.3402, 0.1801, 0.9621], ["O", 0.8208, 0.8482, 0.7928], ["O", 0.0165, 0.012, 0.5819], ["O", 0.0011, 0.468, 0.7333], ["Ca", 0.7521, 0.3683, 0.8148], ["Ca", 0.1302, 0.2221, 0.8391], ["O", 0.3825, 0.5257, 0.9257], ["O", 0.2837, 0.2215, 0.8667], ["Ca", 0.4793, 0.3224, 0.7823], ["O", 0.5099, 0.0053, 0.5826], ["O", 0.754, 0.0425, 0.8513], ["O", 0.6863, 0.3316, 0.5851], ["O", 0.223, 0.7315, 0.6844], ["Ca", 0.0102, 0.8496, 0.9395], ["Sc", 0.6841, 0.8745, 0.7712], ["Sc", 0.3511, 0.0116, 0.9365], ["O", 0.4206, 0.8832, 0.9216], ["Sc", 0.0351, 0.214, 0.6504], ["O", 0.3142, 0.0064, 0.6354], ["O", 0.995, 0.1553, 0.8043], ["O", 0.8193, 0.6716, 0.5825], ["Sc", 0.7964, 0.3905, 0.7451], ["O", 0.5369, 0.1755, 0.8077], ["O", 0.8956, 0.1237, 0.6825], ["Ca", 0.4407, 0.9549, 0.6637], ["O", 0.9976, 0.4896, 0.5827], ["O", 0.7977, 0.0097, 0.7429], ["Sc", 0.3109, 0.346, 0.9443], ["O", 0.5096, 0.3519, 0.6366], ["O", 0.8217, 0.1828, 0.9634], ["Ca", 0.7071, 0.2832, 0.671], ["O", 0.3288, 0.6668, 0.5826], ["Ca", 0.9763, 0.1524, 0.9385], ["Ca", 0.9681, 0.2327, 0.7664], ["Sc", 0.4441, 0.823, 0.8862], ["O", 0.1553, 0.3474, 0.5823], ["O", 0.5135, 0.466, 0.9636], ["Sc", 0.1582, 0.5009, 0.6042], ["O", 0.6468, 0.1197, 0.6399], ["Ca", 0.4488, 0.1584, 0.8766], ["O", 0.1894, 0.1728, 0.6382], ["O", 0.6147, 0.678, 0.7604], ["Sc", 0.4971, 0.6681, 0.6021], ["O", 0.5063, 0.9517, 0.7387], ["O", 0.4528, 0.964, 0.8598], ["Ca", 0.583, 0.2995, 0.9524], ["O", 0.7609, 0.2444, 0.7138], ["O", 0.0479, 0.3271, 0.8638], ["O", 0.0738, 0.248, 0.7273], ["O", 0.1667, 0.854, 0.5823], ["O", 0.5742, 0.8995, 0.6881], ["O", 0.9701, 0.0066, 0.8553], ["Ca", 0.4561, 0.5397, 0.6615], ["Ca", 0.573, 0.5264, 0.7295], ["Ca", 0.8319, 0.8669, 0.6059], ["O", 0.4306, 0.5763, 0.7064], ["Ca", 0.1154, 0.8461, 0.6616], ["O", 0.823, 0.6612, 0.9599], ["Ca", 0.6615, 0.4967, 0.6053], ["Ca", 0.7214, 0.9587, 0.6539], ["Sc", 0.1276, 0.0753, 0.891], ["Ca", 0.6428, 0.0104, 0.9382], ["Ca", 0.2555, 0.4289, 0.8876]]}, "definitions": "The barrier for holes is the channel's valence edge less the insulator's, and that for electrons is the insulator's conduction edge less the channel's. By our own rule, the glass's valence edge passes over one filled level for every 20 anions, which in oxides usually puts it 0.2 to 0.7 eV under the highest, and with nitrogen can put it further. Its conduction edge passes over up to as many empty levels that are spread over fewer than ten atoms.", "run_times": ["r²SCAN and HSE06 on the channel's crystal (4 atoms): 11 s on 16 vCPUs (Intel Xeon).", "melt, quench and vibrations of the glass with PET-MAD, 6 runs (110 atoms): 2,380 to 2,466 s each on 4 vCPUs (AMD EPYC).", "r²SCAN relaxation of the glass in the DFT code, 6 runs (110 atoms): 155 to 842 s each on 16 vCPUs (Intel Xeon).", "levels of the glass in the DFT code, once with HSE06 and twice with dielectric-dependent PBE0, 6 runs (110 atoms): 459 to 2,198 s each on 16 vCPUs (Intel Xeon).", "melt and quench of the insulator on the channel with PET-MAD, 10 runs (287 atoms): 1,112 to 1,714 s each on 16 vCPUs (AMD EPYC, Intel Xeon).", "r²SCAN relaxation of the stack in the DFT code, 10 runs (377 atoms): 511 to 2,278 s each on 16 vCPUs (Intel Xeon)."]}